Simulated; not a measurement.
{"formula": "C8H16CuIN4S2", "space_group": "C2/c", "property": "effective masses", "method": {"name": "r²SCAN+rVV10 without spin–orbit coupling or phonons, as the bare bands' conductivity masses, averaged over each edge's carriers at 300 K", "program": "The DFT code and BoltzTraP2 26.3.1"}, "notes": ["A carrier's mass is the harmonic mean over directions.", "The distance to the next band is the least at one k-point, among the states within 0.1 eV of the edge.", "Spin–orbit coupling on its heavy atoms can change the masses markedly.", "Values are capped at 50 mₑ. A heavier mass is only rough, and the interpolation's noise can make it far too light.", "Coordinates of k are in the reciprocal axes of the conventional cell.", "The remaining notes are on the crystal's structure and ground state.", "r²SCAN binds monovalent Cu in halides too weakly against divalent Cu and the metal, by 0.3 to 0.5 eV for each Cu atom in our tests against measurement. So it makes the real CuCl, CuBr and CuI unstable, and halides with less Cu too stable.", "r²SCAN+rVV10 puts Cu's and Ag's filled d levels too high, so such a compound's gap is typically 0.6 to 1.1 eV too narrow, and can close."], "caution": "Some of these results are doubtful; see the notes after them.", "structure": {"cell": {"a": 13.69, "b": 7.199, "c": 14.495, "beta": 108.79}, "sites": [["N", "8f", 0.0965, 0.2066, 0.4872], ["N", "8f", 0.1747, 0.4498, 0.5699], ["H", "8f", 0.0701, 0.1311, 0.4248], ["H", "8f", 0.1133, 0.0356, 0.6101], ["H", "8f", 0.1424, 0.3202, 0.1432], ["H", "8f", 0.1465, 0.3277, 0.6905], ["H", "8f", 0.1709, 0.2718, 0.0342], ["H", "8f", 0.2248, 0.0512, 0.5726], ["H", "8f", 0.2249, 0.2007, 0.313], ["H", "8f", 0.2276, 0.1631, 0.8586], ["Cu", "4e", 0, 0.3637, 0.25], ["C", "8f", 0.1132, 0.3889, 0.483], ["C", "8f", 0.159, 0.1277, 0.5805], ["C", "8f", 0.1913, 0.3584, 0.0992], ["C", "8f", 0.1935, 0.3023, 0.6431], ["S", "8f", 0.0662, 0.4719, 0.883], ["I", "4e", 0, 0.0087, 0.25]], "relaxed_in": "r²SCAN+rVV10", "starting_structure": "a measured one from the Crystallography Open Database"}, "values": {"electron_mass_mₑ": 2.9, "electron_masses_by_direction_mₑ": {"at 2° from c": 1.4, "along b": 3.7, "at 2° from the normal to the bc plane": 30}, "electron_density_of_states_mass_mₑ": 4.9, "effective_density_of_conduction_states_at_300_K_per_cm3": 2.8e+20, "conduction_bottom_at": "zone-boundary point k = (0.5, 0.5, 0)", "distance_to_the_next_conduction_band_eV": 0.02, "hole_mass_mₑ": 8.7, "hole_masses_by_direction_mₑ": {"along b": 3.3, "at 12° from [101]": 32, "at 15° from [10−1]": "over 50"}, "hole_density_of_states_mass_mₑ": 9.8, "effective_density_of_valence_states_at_300_K_per_cm3": 7.7e+20, "valence_top_at": "near k = (0, 0.48, 0)", "distance_to_the_next_valence_band_eV": 0.0}, "ground_state": {"method": "r²SCAN+rVV10", "program": "dft", "energy_above_hull_meV_per_atom": 149, "magnetic_order": "none"}, "notes_on_the_results": {"notes": ["The valence band comes within 0.02 eV of its top at the zone-boundary point k = (0.5, 0.5, 0) too.", "Holes, whose edge lies at a point near k = (0, 0.48, 0): 3.27 mₑ along b, 32.1 at 12° from [101] and 140 at 15° from [10−1], with a harmonic mean of 8.71. Their band comes within 0.02 eV of that edge at the zone-boundary point k = (0.5, 0.5, 0), where the gap counts as direct. Their density-of-states mass, with all bands and valleys, is 9.83 mₑ. At the edge's own wavevector, the next band lies 0.06 eV lower. Among the states within 0.1 eV of the edge, that vertical distance falls to zero."], "on_the_method": {"known_error": "We have no test on crystals of molecules or on bands as narrow as its holes', whose masses depend strongly on the functional, and whose real carriers often hop as small polarons."}}, "run_times": {"this_property": ["r²SCAN+rVV10 single point with band energies, 6 runs (64 atoms, 15 k-points): from 15 s (bands at 1 k-point) to 2.9 min (bands at 320 k-points) on 16 vCPUs, summing to 8.3 min.", "BoltzTraP2, band interpolation and Boltzmann transport (64 atoms, 12 bands, 481 irreducible k-points): 6 s on 4 vCPUs (AMD EPYC).", "Together these used 2.2 vCPU-hours."]}}